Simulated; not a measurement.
{"formula": "C18H12F4MnN2O6", "space_group": "P-1", "property": "magnetic ground state among collinear orders", "method": {"name": "r²SCAN+rVV10", "program": "dft", "known_error": "On insulators without a U in our tests, it told rightly whether a magnet has a net moment or is an antiferromagnet in 124 of 135, missed measured ordered moments by 0.4 μB on average, and gave an order to 9 of 22 that really have none. Its competing phases and elements may have used one too. Put on one zero, their energies agreed within 0.13 meV per atom in nine of ten, but about one magnetic run in fifty ended in another state."}, "notes": ["The moments are spins alone, and a site's is that within a sphere whose radius is about 0.4 of its atom's shortest bond.", "Without a U, the gap in r²SCAN+rVV10 of a compound with moments on an open d shell can be several times too narrow."], "caution": "Some of these results are doubtful; see the notes after them.", "structure": {"cell": {"a": 6.893, "b": 7.869, "c": 8.135, "alpha": 93.4, "beta": 109.57, "gamma": 87.85}, "sites": [["N", "2i", 0.0023, 0.1905, 0.8024], ["H", "2i", 0.128, 0.7692, 0.6283], ["H", "2i", 0.1245, 0.3757, 0.9958], ["H", "2i", 0.1276, 0.5972, 0.8002], ["H", "2i", 0.1264, 0.9723, 0.412], ["H", "2i", 0.3428, 0.868, 0.9012], ["H", "2i", 0.3866, 0.9336, 0.0928], ["Mn", "1a", 0, 0, 0], ["C", "2i", 0.0009, 0.436, 0.5632], ["C", "2i", 0.0695, 0.7289, 0.4917], ["C", "2i", 0.0677, 0.8454, 0.3702], ["C", "2i", 0.0703, 0.3484, 0.8561], ["C", "2i", 0.0717, 0.4731, 0.7437], ["C", "2i", 0.3676, 0.1977, 0.267], ["C", "2i", 0.4343, 0.3548, 0.3871], ["C", "2i", 0.4616, 0.3518, 0.5635], ["C", "2i", 0.4738, 0.5056, 0.3254], ["O", "2i", 0.1779, 0.1673, 0.2147], ["O", "2i", 0.285, 0.8703, 0.9959], ["O", "2i", 0.5049, 0.1115, 0.2307], ["F", "2i", 0.4258, 0.2083, 0.6282], ["F", "2i", 0.4511, 0.5137, 0.1561]], "relaxed_in": "r²SCAN+rVV10", "starting_structure": "a measured one from the Crystallography Open Database"}, "values": {"magnetic_order": "ferromagnetic", "kind_of_order_is_decided_in_this_method": false, "net_moment_μB_per_formula_unit": 5.0, "magnetisation_T": 0.14, "site_moments_μB": {"Mn": 4.23}, "list_of_orders": [{"order": "spins opposed in all of the Mn–Mn pairs at 6.89 Å, all at 7.87 Å and none at 8.14 Å", "energy_meV_per_magnetic_atom": -0.3}, {"order": "spins opposed in all of the Mn–Mn pairs at 6.89 Å, none at 7.87 Å and all at 8.14 Å", "energy_meV_per_magnetic_atom": -0.3}, {"order": "spins opposed in none of the Mn–Mn pairs at 6.89 Å, all at 7.87 Å and none at 8.14 Å", "energy_meV_per_magnetic_atom": -0.3}, {"order": "spins opposed in all of the Mn–Mn pairs at 6.89 Å, none at 7.87 Å and none at 8.14 Å", "energy_meV_per_magnetic_atom": -0.2}, {"order": "parallel spins", "energy_meV_per_magnetic_atom": 0}]}, "ground_state": {"method": "r²SCAN+rVV10", "program": "dft", "energy_above_hull_meV_per_atom": 283}, "notes_on_the_results": {"notes": ["By their coarse meshes of k-points, the list's energies can be several meV off.", "The lowest orders that were compared lie within 1 meV per magnetic atom of each other, so in this method the crystal would order only below about 10 K, if at all, unless other pairs of spins couple more strongly.", "Its volume ends 10% smaller than in the measured structure from which it began. The calculation leaves out thermal and zero-point expansion.", "The magnetic order is undecided, since the lowest states are too close to rank with confidence. One of them has opposed spins and no net moment, and the values are for another.", "No state is clearly lower than this one, of those found from 12 collinear starts. The list's distances and energies, per Mn, are from rougher runs with fewer k-points, on the structure relaxed from parallel spins. With the full k-points, and relaxed only where that promised a gain, the best other state lies 0.3 meV per Mn lower. That is so slight that parallel spins are shown by convention. The list leaves out further states, from −0.2 up.", "Holding a net 1 μB per Mn in place of 5 costs 1.9 eV with no atom moved, so that wasn't relaxed. Holding a net 3 μB per Mn in place of 5 costs 1.6 eV with no atom moved, so that wasn't relaxed."]}}